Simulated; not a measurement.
{"formula": "Tl4HfS4", "space_group": "P-1", "property": "Bader charges", "method": {"name": "r²SCAN+rVV10, with Bader's analysis of the density", "program": "our DFT code", "known_error": "In our tests on over 100 crystals, our DFT code's and VASP's mean charges of an element differed by 0.01 e in the median, and by about 0.3 e at most, in perchlorates, where our DFT code's match a calculation with all the electrons."}, "notes": ["Sites are numbered by element in the order of the structure's list, and are given only where an element's atoms differ by 0.05 e or more.", "A Bader charge is not an oxidation state: in a salt it's usually smaller, and in an alloy it also counts how the atoms share the space.", "Our own script averages the atoms' charges, and gives any maximum of the density on a bond between two like atoms of a non-metal or metalloid to those atoms.", "The values leave out spin–orbit coupling.", "The remaining notes are on the crystal's structure and ground state.", "The gap in r²SCAN+rVV10 is typically 20 to 30% too narrow, by our tests.", "With spin–orbit coupling a gap in r²SCAN+rVV10 is usually too narrow, so it needn't be nearer the real one than the gap without."], "caution": "The crystal's structure or ground state is in some doubt; see the notes after the results.", "structure": {"cell": {"a": 9.028, "b": 9.024, "c": 15.434, "alpha": 103.79, "beta": 104.84, "gamma": 90.17}, "sites": [["Tl", "2i", 0.0529, 0.5814, 0.8006], ["Tl", "2i", 0.2205, 0.2248, 0.4003], ["Tl", "2i", 0.2247, 0.5869, 0.5977], ["Tl", "2i", 0.2289, 0.9471, 0.7959], ["Tl", "2i", 0.2292, 0.4007, 0.9931], ["Tl", "2i", 0.3789, 0.595, 0.3916], ["Tl", "2i", 0.3912, 0.206, 0.1937], ["Tl", "2i", 0.3947, 0.7797, 0.9995], ["Tl", "2i", 0.4156, 0.9599, 0.5988], ["Tl", "2i", 0.4207, 0.4008, 0.7996], ["Hf", "1a", 0, 0, 0], ["Hf", "2i", 0.0174, 0.1808, 0.5996], ["Hf", "2i", 0.1717, 0.8097, 0.199], ["S", "2i", 0.0592, 0.5523, 0.4031], ["S", "2i", 0.0674, 0.8936, 0.5779], ["S", "2i", 0.0708, 0.7332, 0.021], ["S", "2i", 0.0871, 0.0818, 0.178], ["S", "2i", 0.0973, 0.2342, 0.7765], ["S", "2i", 0.2353, 0.5387, 0.1947], ["S", "2i", 0.2499, 0.887, 0.3771], ["S", "2i", 0.2727, 0.0709, 0.997], ["S", "2i", 0.2886, 0.2495, 0.6034], ["S", "2i", 0.44, 0.881, 0.1971]], "relaxed_in": "r²SCAN+rVV10", "starting_structure": "a measured one from the Crystallography Open Database"}, "values": {"mean_charges_e": {"Tl": 0.55, "Hf": 2.24, "S": -1.11}, "charges_of_unlike_sites_e": {"Tl1": 0.56, "Tl2": 0.57, "Tl3": 0.54, "Tl4": 0.57, "Tl5": 0.57, "Tl6": 0.53, "Tl7": 0.53, "Tl8": 0.52, "Tl9": 0.57, "Tl10": 0.53, "S1": -1.07, "S2": -1.16, "S3": -1.15, "S4": -1.15, "S5": -1.15, "S6": -1.06, "S7": -1.15, "S8": -1.07, "S9": -1.07, "S10": -1.07}, "mean_basin_volumes_Å3": {"Tl": 29.6, "Hf": 12.5, "S": 26.1}}, "ground_state": {"method": "r²SCAN+rVV10", "program": "our DFT code", "energy_above_hull_meV_per_atom": 0, "magnetic_order": "none"}, "notes_on_the_results": {"notes": ["The remaining notes are on the crystal's structure and ground state.", "Learned potentials relaxed some other structures of this formula and put them higher, and DFT didn't calculate them, so one may still be lower.", "The ground state's band edges weren't searched for again with spin–orbit coupling, so its gap with that may be too wide."]}, "run_times": {"this_property": ["Our DFT code, r²SCAN+rVV10 single point with Bader charges (45 atoms, 40 k-points): 84 s on 16 vCPUs (AMD EPYC)."]}}